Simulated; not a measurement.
{"material": "amorphous Ge₂₄Ga₁₂Se₆₄", "nominal_atomic_percent": {"Ga": 12.0, "Ge": 24.0, "Se": 64.0}, "how_its_cells_were_made": "A learned potential (a NEP) cooled 6 melts of about 100 atoms (starting temperature 1200 K) at 0.7 K/ps, under 0.3 GPa, and another, PET-MAD, annealed them. VASP, in r²SCAN+rVV10 without spin, then relaxed each glass's atoms and volume at 0 K. The melts were cooled under a load, which was chosen to bring six trial glasses near their measured densities. So fast a quench leaves more disorder than a real glass has, and the composition may really crystallise or unmix.", "cell": "Number 3 of 6. One cell's values scatter about the glass's.", "atoms_in_the_cell": {"Ga": 12, "Ge": 24, "Se": 64}, "structure": {"method": "A learned potential's quench, last relaxed in r²SCAN+rVV10 by our DFT code.", "cubic_cell_side_angstrom": 14.374, "positions_angstrom": {"Ga": [[13.91, 0.45, 1.04], [12.23, 8.96, 12.13], [6.36, 13.45, 0.85], [0.34, 3.56, 8.93], [8.13, 5.72, 7.32], [9.92, 5.18, 0.59], [5.93, 7.88, 8.48], [9.3, 8.02, 13.83], [0.82, 12.71, 3.96], [6.54, 6.72, 1.3], [11.97, 14.03, 13.07], [9.12, 9.71, 6.66]], "Ge": [[1.51, 1.8, 4.45], [4.19, 0.11, 3.58], [11.68, 5.03, 6.97], [11.36, 11.04, 9.23], [1.0, 9.75, 3.47], [7.69, 14.2, 3.59], [6.47, 0.03, 11.59], [9.84, 11.89, 3.66], [3.4, 7.78, 14.05], [4.22, 5.89, 5.12], [12.69, 5.62, 10.43], [1.87, 6.85, 2.92], [12.74, 3.17, 0.41], [4.39, 4.94, 8.22], [10.69, 11.01, 0.3], [2.3, 11.09, 9.11], [11.52, 4.38, 3.92], [1.34, 0.24, 8.86], [7.84, 4.97, 3.62], [1.63, 8.33, 11.58], [5.29, 11.35, 9.6], [9.38, 12.95, 7.68], [9.89, 0.19, 10.31], [3.39, 1.78, 10.35]], "Se": [[3.14, 8.68, 3.73], [4.11, 10.98, 7.57], [6.04, 0.54, 5.06], [7.54, 11.9, 2.87], [0.53, 12.49, 8.36], [3.2, 1.95, 2.58], [14.36, 1.67, 7.56], [6.44, 13.47, 9.42], [1.9, 9.58, 13.6], [11.8, 2.95, 5.78], [6.6, 9.45, 10.14], [0.56, 2.45, 0.07], [9.33, 12.17, 10.04], [7.68, 11.65, 6.7], [4.39, 3.64, 6.32], [3.72, 7.18, 7.72], [7.39, 7.88, 6.45], [1.46, 0.72, 11.19], [1.96, 5.15, 4.52], [1.33, 11.51, 1.97], [14.14, 7.87, 2.7], [0.13, 10.86, 5.34], [10.45, 7.29, 1.74], [13.81, 5.65, 7.97], [10.51, 8.98, 8.49], [10.01, 12.69, 13.22], [12.44, 9.45, 0.07], [12.05, 0.74, 10.9], [13.96, 7.17, 12.05], [6.54, 5.53, 9.26], [12.88, 10.96, 10.98], [11.52, 4.6, 13.35], [8.38, 7.31, 3.01], [1.17, 9.03, 9.38], [13.98, 13.07, 13.84], [13.36, 4.22, 2.49], [10.07, 5.28, 8.66], [2.61, 5.89, 0.86], [5.39, 8.66, 0.6], [10.48, 9.9, 4.71], [14.02, 3.7, 11.14], [3.63, 0.6, 8.33], [4.48, 12.7, 2.07], [3.45, 11.74, 11.05], [6.16, 12.57, 13.03], [3.58, 7.0, 11.8], [11.5, 1.18, 0.75], [9.8, 14.11, 4.68], [11.61, 12.15, 2.17], [11.69, 12.49, 7.36], [9.22, 0.9, 8.13], [7.56, 0.99, 1.51], [5.15, 2.04, 11.85], [5.74, 4.82, 2.56], [8.53, 1.17, 11.97], [2.75, 4.12, 9.85], [13.9, 0.32, 3.47], [10.19, 7.81, 11.7], [8.5, 10.01, 0.43], [9.57, 3.64, 2.51], [7.89, 5.92, 13.83], [2.59, 13.87, 5.26], [11.3, 6.44, 5.09], [8.04, 3.98, 5.69]]}}, "density": {"method": "The volume that VASP's r²SCAN+rVV10 gave after the learned potential's quench.", "known_error": "It was about 4% under the measured density in 32 chalcogenide glasses and films.", "g_per_cm3": 4.27}, "thermal_conductivity": {"method": "Calculated by the harmonic theory of Allen and Feldman, in r²SCAN+rVV10 without spin, by our plane-wave PAW DFT code. That relaxed the cell's atoms again at its volume, to 0.003 eV/Å, and found its force constants by perturbation theory, at 420 eV and Γ. They were interpolated to 4×4×4 wavevectors, with the long-ranged forces of the Born charges. A mode's diffusivity sums its couplings to the others by the heat flux, and we gave that sum's delta function a Gaussian's standard deviation of 0.44 meV, which is four spacings of the lower half of the modes. The modes have Bose–Einstein statistics, and the structure is frozen at every temperature. Anharmonicity, the long free paths of sound waves, any electrons' heat and a film's interfaces are left out.", "known_error": "It usually reads low, and it failed its check on changes. For about 35 chalcogenide glasses and films at room temperature, it gave a median of about 0.75 of the measured value, and 0.6 to 1.15 for eight in ten. Most bulk selenides read about 0.7, as did Ge₂Sb₂Te₅, the best-measured film, while one laboratory's films and two Te-rich glasses mostly read high. It followed the changes among bulk Ge–Ga–Se glasses, but among like tellurides it did worse than assuming none. Other temperatures are unchecked, and many such glasses soften or crystallise below 600 K.", "at_300_k_w_per_m_k": 0.158, "along_x_y_and_z_at_300_k_w_per_m_k": [0.174, 0.149, 0.152], "by_temperature_w_per_m_k": {"100 K": 0.138, "150 K": 0.149, "200 K": 0.154, "250 K": 0.157, "300 K": 0.158, "400 K": 0.16, "500 K": 0.161, "600 K": 0.161}}, "dielectric_response": {"method": "Perturbation theory in r²SCAN+rVV10 by our DFT code, on one shifted k-point, with the ions' part from the harmonic modes at Γ. One soft mode can dominate that part in a cell.", "known_error": "These weren't checked against measurements, and defect levels in a quenched cell's gap can inflate them. In 99 chalcogenide cells the electronic constant was a median 6% above that of a method in VASP, and the static one 9%.", "electronic_dielectric_constant": 6.19, "static_dielectric_constant": 9.16, "mean_born_charges_e": {"Ga": 2.29, "Ge": 2.32, "Se": -1.3}}, "run_times": ["r²SCAN+rVV10 relaxation, perturbation theory with a field and Allen–Feldman sums in our DFT code (100 atoms): 3,273 s on 16 vCPUs (AMD EPYC)."]}